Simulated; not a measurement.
{"formula": "Ba3Au4Zn2In2", "space_group": "P-3m1", "property": "relaxed structure and formation energy", "method": {"name": "r²SCAN", "program": "dft", "known_error": "On alloys and other crystals with few anions or none in our tests, it missed measured formation enthalpies by 0.05 eV per atom and volumes by 1.5% on average. Its competing phases and elements may have used any of our builds. Put on one zero, their energies agreed within 0.13 meV per atom in nine of ten, but about one magnetic run in fifty ended in another state."}, "notes": ["A learned potential took the relaxation's first steps, and DFT finished it. No distortion of lower symmetry was looked for, except any that an order of spins or orbitals brings, so the crystal may be unstable against one.", "The values with spin–orbit coupling rest on a further run, with no atom moved. All the others leave it out.", "The hull is built from a list of measured and predicted phases of these elements, in the same method. Most of those were relaxed by a learned potential and then loosely by DFT, which in a few left the potential's cell as it was.", "In our tests the cohesive energies of 22 transition metals missed by 0.4 eV per atom on average, and a compound carries its elements' errors in proportion.", "The states at the Fermi level are averaged over about 0.1 eV.", "A label such as Ba1 counts that element's sites, in the structure's order.", "The formation energy is relative to bcc Ba, fcc Au, hcp Zn and tetragonal In.", "Our list of phases has no other structure of this formula, so none was compared."], "structure": {"cell": {"a": 4.687, "c": 16.503}, "sites": [["Ba", "1a", 0, 0, 0], ["Ba", "2c", 0, 0, 0.2719], ["Au", "2d", "1/3", "2/3", 0.1323], ["Au", "2d", "1/3", "2/3", 0.6037], ["Zn", "2d", "1/3", "2/3", 0.8649], ["In", "2d", "1/3", "2/3", 0.4349]], "relaxed_in": "r²SCAN", "before_relaxation": {"source": "a calculated one from the Alexandria database", "space_group": "P-3m1", "cell": {"a": 4.772, "c": 16.387}, "sites": [["Ba", "1a", 0, 0, 0], ["Ba", "2c", 0, 0, 0.2708], ["Au", "2d", "1/3", "2/3", 0.132], ["Au", "2d", "1/3", "2/3", 0.606], ["Zn", "2d", "1/3", "2/3", 0.8647], ["In", "2d", "1/3", "2/3", 0.4331]]}}, "values": {"formation_energy_eV_per_atom": -0.567, "energy_above_hull_meV_per_atom": 88, "cohesive_energy_eV_per_atom": 3.07, "band_gap_eV": 0.0, "states_at_fermi_level_per_eV_per_atom": 0.55, "unenhanced_sommerfeld_coefficient_mJ_per_K2_per_mol_of_atoms": 1.3, "density_g_per_cm3": 8.25, "volume_Å3_per_atom": 28.54, "magnetic_order": "none", "formation_energy_with_spin_orbit_eV_per_atom": -0.574, "band_gap_with_spin_orbit_eV": 0.0, "states_at_fermi_level_with_spin_orbit_per_eV_per_atom": 0.56, "dimensions_of_bonding": 3, "is_polar": false, "nearest_neighbours_Å": {"Au–Zn": 2.71, "Au–In": 2.78, "Ba–Au": 3.4}, "neighbours": {"Ba1": "6 Au at 3.48 Å and 6 Zn at 3.51 Å", "Ba2": "6 Au (3 at 3.40 and 3 at 3.55 Å), 3 Zn at 3.52 Å and 3 In at 3.82 Å", "Au1": "3 Zn at 2.71 Å and 6 Ba (3 at 3.48 and 3 at 3.55 Å)", "Au2": "4 In (3 at 2.78 and 1 at 2.79 Å) and 3 Ba at 3.40 Å", "Zn": "3 Au at 2.71 Å and 6 Ba (3 at 3.51 and 3 at 3.52 Å)", "In": "4 Au (3 at 2.78 and 1 at 2.79 Å), 3 In at 3.45 Å and 3 Ba at 3.82 Å"}, "lowest_mixture_of_other_formulas": [{"formula": "BaAu2", "space_group": "P6/mmm", "share_of_atoms": 0.364, "formation_energy_eV_per_atom": -0.816, "structure_is_from": "the Materials Project"}, {"formula": "BaAu2Zn3", "space_group": "Cmcm", "share_of_atoms": 0.364, "formation_energy_eV_per_atom": -0.493, "structure_is_from": "our own calculations"}, {"formula": "BaIn2", "space_group": "Imma", "share_of_atoms": 0.273, "formation_energy_eV_per_atom": -0.655, "structure_is_from": "the Materials Project"}], "energy_above_that_mixture_meV_per_atom": 88}, "notes_on_the_results": {"notes": ["No lower state came from starting with parallel spins."]}, "run_times": {"relaxation_and_ground_state": ["The learned potential PET-MAD, first guess at the structure, which DFT may not use (11 atoms): 10 s on 4 vCPUs (Intel Xeon).", "r²SCAN single point, 5 runs (11 atoms): from 11 s (144 k-points, light settings) to 33 s (324 k-points) on 4 vCPUs (Intel Xeon), summing to 2.1 min.", "r²SCAN relaxation (11 atoms, 144 k-points, 5 steps): 8 s on 16 vCPUs (AMD EPYC).", "r²SCAN single point with band energies (11 atoms, 225 k-points, bands at 95 k-points): 16 s on 16 vCPUs (AMD EPYC).", "r²SCAN single point with density of states (11 atoms, 72 k-points, 576-point k-mesh for the density of states): 15 s on 16 vCPUs (Intel Xeon).", "r²SCAN+SOC single point with density of states (11 atoms, 72 k-points, 576-point k-mesh for the density of states): 17 s on 16 vCPUs (AMD EPYC).", "Together these used 24 vCPU-minutes."]}}